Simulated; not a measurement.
{"formula": "AgIn2PSe2", "space_group": "I-4m2", "property": "lattice thermal conductivity", "of": {"temperature_K": 600}, "method": {"name": "the phonons' Boltzmann equation with three-phonon, four-phonon and isotope scattering, and wave-like tunnelling between branches, on forces from r²SCAN+rVV10", "program": "The DFT code, phono3py 4.13 and FourPhonon 1.3, with our own scripts for the force constants", "known_error": "In our tests near 300 K, some in PBEsol, crystals that were too anharmonic for this method or had imaginary modes came out at 0.3 to 4 times the measured value."}, "notes": ["The crystal is taken as perfectly ordered, and any mixing of its elements on one kind of site, as in a solid solution, would usually lower the conductivity, and greatly if their masses differ widely.", "Wavevectors q are in the reciprocal axes of the conventional cell.", "The remaining notes are on the crystal's structure and ground state.", "r²SCAN+rVV10 puts Cu's and Ag's filled d levels too high, so such a compound's gap is typically 0.6 to 1.1 eV too narrow, and can close."], "caution": "Some of these results are doubtful; see the notes after them.", "structure": {"cell": {"a": 4.18, "c": 18.456}, "sites": [["Ag", "2a", 0, 0, 0], ["In", "4e", 0, 0, 0.3289], ["P", "2c", 0, 0.5, 0.25], ["Se", "4f", 0, 0.5, 0.5865]], "relaxed_in": "r²SCAN+rVV10", "starting_structure": "a calculated one, made by putting other elements into a structure from the Materials Project or the Crystallography Open Database and relaxing it with the learned potential PET-OMat"}, "values": {"conductivity_W_per_m_K": null}, "ground_state": {"method": "r²SCAN+rVV10", "program": "dft", "energy_above_hull_meV_per_atom": 16, "magnetic_order": "none"}, "notes_on_the_results": {"notes": ["The conductivity isn't settled, since at 600 K the calculated widths of its phonons are on average 13.1% of their frequencies, and we trust this perturbation theory only up to 8%. Without four-phonon scattering, whose calculated rates are unsure once they are so high, the mean width would be 5.9%. The fitted force constants give no imaginary phonon.", "The solution itself came to 0.59 W/(m K), as a mean over directions. That and the figures below may be far off, and count as no values. In our tests, crystals that were too anharmonic mostly came out at 0.4 to 0.9 times their measured conductivities, but CuI at 4 times. The force constants were fitted to the forces in 156 randomly displaced supercells, with Born charges found by perturbation theory with r²SCAN.", "By direction, the solution came to 0.73 W/(m K) in the plane of a and b, and 0.33 along c.", "The heat capacity is 1.52 MJ/(m³ K). In displacements as large as classical thermal motion's, the cubic forces are 30% of the harmonic ones. The strongest bonds set that figure, which says little of a loosely held atom. Over all the modes, most of which carry little heat, the phonons' widths are on average 13.1% of their frequencies, and would be 5.9% without four-phonon scattering. Four-phonon collisions make 52% of the scattering of those that carry the heat.", "Half of the heat is carried by phonons below 53 cm⁻¹, and nine tenths below 132, in a spectrum that reaches 334 and whose widest gap runs from 220 to 304. Half is carried by free paths of over 2.7 nm, in modes that hold 4.3% of the heat capacity. Half is carried by phonons that are faster than 1.3 km/s, and half by those that live longer than 2.2 ps. These medians follow whichever modes still carry the heat, so more scattering can raise them. Those figures are of the mean over directions. In the worst one, half of the heat is carried by modes that hold 0.23% of the heat capacity, and the carriers' velocities have a median component that way of 1.3 km/s, and their lifetimes a median of 3.1 ps. In the best, those are 2.5%, 1.2 km/s and 2.1 ps.", "By frequency, in steps of 25 cm⁻¹ from zero, the shares of the heat are 23, 25, 29, 10, 3, 3, 1, 1 and 1%, with 4% above 225. By branch, counted from the lowest at each wavevector, the first 6 carry 10, 16, 10, 14, 15 and 10%, and the other 12 together 25%.", "These are the 8 modes with the largest shares of the heat on this mesh of 1,734 wavevectors, each with its number of equivalent wavevectors, its frequency, speed and lifetime, and their joint share: branch 1 at q = (1/17, 0, 0), ×4, 6 cm⁻¹, 1.3 km/s, 110 ps, 4.5%; branch 2 at q = (1/17, 0, 0), ×4, 9 cm⁻¹, 1.9 km/s, 40 ps, 3.3%; branch 2 at q = (1/17, 0, 1/3), ×8, 13 cm⁻¹, 1.6 km/s, 15 ps, 1.8%; branch 5 at q = (1/17, 1/17, 1/3), ×8, 36 cm⁻¹, 2.9 km/s, 5.0 ps, 1.7%; branch 1 at q = (1/17, 0, 1/3), ×8, 12 cm⁻¹, 1.3 km/s, 18 ps, 1.5%; branch 3 at q = (1/17, 0, 0), ×4, 18 cm⁻¹, 3.4 km/s, 4.8 ps, 1.2%; branch 1 at q = (1/17, 1/17, 0), ×4, 8 cm⁻¹, 1.4 km/s, 27 ps, 1.0%; branch 2 at q = (1/17, 1/17, 0), ×4, 13 cm⁻¹, 1.7 km/s, 18 ps, 1.0%. The modes nearest Γ also stand for the longer waves that the mesh misses, so their shares, and those of the lowest frequencies, depend on the mesh. The four-phonon rates are sampled at random, so the lifetime and share of a mode that is scattered mostly that way can be far off.", "It would be 112% higher without four-phonon scattering, the same with one isotope of each element, and 1% lower by relaxation times, which treat every collision as resisting the flow. The rise without four-phonon scattering is more than those collisions' share suggests, partly since it rests on modes with little other scattering, which are sampled coarsely. Tunnelling between modes gives 27% of it, or 0.16 W/(m K), which is left out of the shares of the heat above. Our own correction for the longest sound waves, which phono3py's mesh samples poorly, gives 5% of the conductivity. In grains of 100 nm, whose walls scatter every phonon, it is 0.55 W/(m K), or 93% as much. Of the heat in those grains, tunnelling aside, half is carried below 55 cm⁻¹ and nine tenths below 139, and the lowest three branches carry 31%. With the bulk crystal's tunnelling, the conductivity within such a grain is 0.67 W/(m K) along a, 0.67 along b and 0.31 along c. Tunnelling isn't calculated again for the mean values without four-phonon scattering, with one isotope of each element and in grains, but is held at 0.16 W/(m K).", "By the fitted force constants, the lowest optical mode at Γ is 27 cm⁻¹, moving the atoms mostly perpendicular to c, with 50% of its kinetic energy on Ag, 24% on In and 23% on Se; and the lowest mode of the waves that double the cell, at the zone-boundary point q = (0, 0, 1), is 20 cm⁻¹, moving the atoms mostly perpendicular to c, with 51% of its kinetic energy on Ag, 28% on Se and 19% on In. Under 40 cm⁻¹ the fit can be off by tens of cm⁻¹, and can hide a weak instability.", "At 600 K its phonons are strongly damped. Heat then also shifts their frequencies, which is left out, and can change the value by a third or more.", "Its harmonic spectrum, by frozen waves, leaves it unsettled whether any mode is imaginary."]}, "run_times": {"this_property": ["Drawing of randomly displaced supercells: 1 s on 4 vCPUs (AMD EPYC).", "r²SCAN+rVV10 single point, 160 runs: from 10 s (18 atoms, 45 k-points) to 47 s (30 atoms, 4×4×4 k-mesh) on 16 vCPUs (AMD EPYC), summing to 55 min.", "r²SCAN DFPT permittivity and Born charges with their ground state (6 atoms, 243 k-points, further k-points of its own for the field's response): 28 s on 16 vCPUs (AMD EPYC).", "phono3py and FourPhonon, phonon Boltzmann transport with three-phonon scattering and randomly sampled four-phonon processes, after a fit of force constants to given forces (6 atoms, 1,734 three-phonon q-points): 3.2 min on 16 vCPUs (AMD EPYC).", "Together these used 16 vCPU-hours."]}}